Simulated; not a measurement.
{"formula": "CaAsO2Cl", "space_group": "P2_1/m", "property": "spin–orbit splittings at the band edges", "method": {"name": "r²SCAN with spin–orbit coupling", "program": "dft", "known_error": "In our tests on 11 semiconductors with no atom heavier than tellurium, r²SCAN's split-off energies were typically 5% under the measured ones (in Carrier and Wei, arXiv:cond-mat/0403409), while its gaps are usually too narrow, and its spin splittings have had only one test against measurement (Sakano et al., arXiv:1205.3005)."}, "notes": ["The bands, and so the gap, were made self-consistent with spin–orbit coupling, with no atom moved.", "The crystal has an inversion, which with time reversal keeps every level twofold, so no band's spins are split.", "Coordinates of k are in the reciprocal axes of the conventional cell.", "The remaining notes are on the crystal's structure and ground state.", "The gap in r²SCAN is typically 20 to 30% too narrow, by our tests."], "values": {"r²SCAN_gap_without_the_coupling_eV": 3.97, "r²SCAN_gap_with_the_coupling_eV": 3.97, "valence_top_at": "near k = (0.29, 0, 0.23)", "conduction_bottom_at": "near k = (0.49, 0.36, −0.51)", "valence_spin_splitting_meV": 0, "valence_spin_splitting_coefficient_α_eV_Å": 0, "conduction_spin_splitting_meV": 0, "conduction_spin_splitting_coefficient_α_eV_Å": 0}, "structure": {"cell": {"a": 6.49, "b": 4.016, "c": 7.105, "beta": 104.74}, "sites": [["Ca", "2e", 0.1947, 0.25, 0.431], ["As", "2e", 0.1387, 0.25, 0.9121], ["O", "2e", 0.9533, 0.25, 0.0723], ["O", "2e", 0.9847, 0.25, 0.6688], ["Cl", "2e", 0.5702, 0.25, 0.3171]], "relaxed_in": "r²SCAN", "starting_structure": "a calculated one from the Open Quantum Materials Database"}, "ground_state": {"method": "r²SCAN", "program": "dft", "energy_above_hull_meV_per_atom": 33, "magnetic_order": "none"}, "notes_on_the_results": {"notes": ["Without the coupling, neither edge is a threefold level that lies clear of the other bands, so no split-off energy is given."]}, "run_times": {"this_property": ["r²SCAN+SOC single point with band energies (10 atoms, 54 k-points, with a search for the band edges over many further k-points): 20 s on 16 vCPUs (Intel Xeon)."]}}